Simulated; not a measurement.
{"formula": "CdZnTeSe", "space_group": "R3m", "property": "surface energy and band edges", "of": {"face": "(1 1 -2 0)", "termination": "CdZnTeSe, with CdZnTeSe at 2.15 Å beneath it as cut"}, "method": {"name": "r²SCAN+rVV10 on a slab, with HSE06 for the band edges that are marked so", "program": "dft", "known_error": "In our tests on ten faces, ionisation energies were on average 0.4 eV off in HSE06 and 0.8 in r²SCAN, and up to 1.1 and 1.7 too low (MgO), and seven faces' affinities 0.3 and 0.4 eV off on average, and up to 0.9 and 1.2; the surface energy is untested."}, "notes": ["The cut breaks 3.8 Cd–Se (2.65 Å) and 3.8 Zn–Te (2.64 Å) bonds per nm², for the two new faces together.", "The slab is bare and stoichiometric. A learned potential (PET-OMat) chose its cut and starting positions, from which r²SCAN+rVV10 relaxed it, with its middle held. A reconstruction may have been missed.", "The remaining notes are on the crystal's structure and ground state.", "Without spin–orbit coupling, a narrow gap in r²SCAN+rVV10 of a compound of Sb, Te, Hg or Tl can be too wide as well as too narrow.", "With spin–orbit coupling a gap in r²SCAN+rVV10 is usually too narrow, so it needn't be nearer the real one than the gap without."], "structure": {"cell": {"a": 4.308, "c": 21.078}, "sites": [["Cd", "3a", 0, 0, 0], ["Zn", "3a", 0, 0, 0.4918], ["Te", "3a", 0, 0, 0.8666], ["Se", "3a", 0, 0, 0.3761]], "relaxed_in": "r²SCAN+rVV10", "starting_structure": "a calculated one from the Alexandria database", "slab": {"atoms": 40, "thickness_A": 21.5, "surface_cell": {"a": 7.45, "b": 7.46, "gamma": 109.5}}}, "values": {"surface_energy_J_per_m2": 0.45, "ionisation_energy_eV": 5.57, "electron_affinity_eV": 4.4, "ionisation_energy_hse06_eV": 5.84, "electron_affinity_hse06_eV": 4.19, "gap_at_face_eV": 1.18, "tensile_surface_stress_averaged_over_directions_N_per_m": 0.3, "outer_atoms_move_out_from_slab_middle_A": {"Cd": -0.54, "Zn": -0.52, "Te": 0.21, "Se": 0.19}}, "ground_state": {"method": "r²SCAN+rVV10", "program": "dft", "energy_above_hull_meV_per_atom": 32, "magnetic_order": "none"}, "notes_on_the_results": {"notes": ["The values leave out spin–orbit coupling, which takes the crystal's gap from 1.18 to 0.94 eV, and can move both band edges."]}, "run_times": {"this_property": ["The learned potential PET-OMat, first guess at the structure, which DFT may not use (4 atoms): 16 s on 4 vCPUs (AMD EPYC).", "The learned potential PET-OMat, screening and relaxations of candidate slabs, 4 runs (at most 128 atoms): from 52 s (1 face) to 2.7 min (12 faces) on 16 vCPUs (AMD EPYC), summing to 5.6 min.", "r²SCAN+rVV10 relaxation in a fixed cell, 6 runs (cell with vacuum): from 32 s (28 atoms, 9 k-points, 4 steps) to 4.1 min (80 atoms, 6 k-points, 7 steps) on 16 vCPUs (AMD EPYC), summing to 9.6 min.", "r²SCAN+rVV10 single point, 18 runs: from 23 s (28 atoms, 10 k-points, cell with vacuum) to 5.0 min (80 atoms, 14 k-points, cell with vacuum) on 16 vCPUs (AMD EPYC), summing to 32 min.", "r²SCAN+rVV10 single point, 9 runs: from 13 s (4 atoms, 108 k-points) to 2.9 min (4 atoms, 1,872 k-points) on 4 vCPUs (AMD EPYC), summing to 8.2 min.", "r²SCAN+rVV10 single point with band energies, 3 runs (cell with vacuum): from 1.7 min (40 atoms, 10 k-points, bands at 21 k-points) to 7.3 min (80 atoms, 14 k-points, bands at 15 k-points) on 16 vCPUs (AMD EPYC), summing to 11 min.", "r²SCAN+rVV10 single point with band energies, 2 runs (4 atoms, bands at 1 k-point): 9 s (64 k-points) and 12 s (196 k-points) on 4 vCPUs (AMD EPYC).", "HSE06 single point (4 atoms, 196 k-points): 17 s on 16 vCPUs (AMD EPYC).", "HSE06 single point, 2 runs (28 atoms, cell with vacuum): 8.3 min (4 k-points) and 10 min (3 k-points) on 16 vCPUs (AMD EPYC).", "HSE06 single point (56 atoms, 4 k-points, cell with vacuum): 46 min on 32 vCPUs (AMD EPYC).", "Together these used 46 vCPU-hours.", "These runs were for 7 cuts of its faces together."]}}